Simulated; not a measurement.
{"formula": "Sn2H3CPO3Cl2", "space_group": "P-1", "property": "band gap under pressure", "method": {"name": "r²SCAN+rVV10, from cells of slightly less and more volume with the shape and atoms relaxed, at 0 K", "program": "dft", "known_error": "In our tests of r²SCAN on nine mostly stiff crystals without moments, the gap's dE/d ln V was on average 1.0 eV from the measured one and its dE/dP 7 meV per GPa, though a soft crystal's error per GPa can be many times that."}, "notes": ["Its molecules, chains or layers are only weakly bound to one another, so the modulus, and any slope per GPa, is rough.", "The slopes leave out spin–orbit coupling, which can change them.", "The remaining notes are on the crystal's structure and ground state.", "The gap in r²SCAN+rVV10 is typically 20 to 30% too narrow, by our tests."], "values": {"gap_slope_with_pressure_meV_per_GPa": -128, "gap_slope_with_log_volume_eV": 2.15, "least_direct_gap_slope_with_log_volume_eV": 2.02, "hydrostatic_bulk_modulus_GPa": 16.8}, "structure": {"cell": {"a": 4.698, "b": 6.06, "c": 13.56, "alpha": 80.92, "beta": 88.99, "gamma": 89.78}, "sites": [["Sn", "2i", 0.1853, 0.4382, 0.3664], ["Sn", "2i", 0.2114, 0.7573, 0.0688], ["H", "2i", 0.0296, 0.9669, 0.7137], ["H", "2i", 0.3541, -0.0123, 0.6431], ["H", "2i", 0.3454, 0.8453, 0.7696], ["C", "2i", 0.2602, 0.9843, 0.7174], ["P", "2i", 0.3293, 0.2406, 0.7602], ["O", "2i", 0.2052, 0.2334, 0.866], ["O", "2i", 0.2201, 0.436, 0.685], ["O", "2i", 0.3428, 0.7265, 0.2318], ["Cl", "2i", 0.2094, 0.333, 0.1029], ["Cl", "2i", 0.2203, 0.749, 0.4703]], "relaxed_in": "r²SCAN+rVV10", "starting_structure": "a measured one from the Crystallography Open Database"}, "ground_state": {"method": "r²SCAN+rVV10", "program": "dft", "energy_above_hull_meV_per_atom": 0, "band_gap_eV": 3.74, "band_gap_with_spin_orbit_eV": 3.7, "magnetic_order": "none"}, "notes_on_the_results": {"notes": ["With 2% less and more volume (steps of 0.02 in ln V), and the shape and atoms relaxed, the pressure changes by +0.37 and −0.31 GPa, which is a bulk modulus of 16.8 GPa. Each 1% of volume changes a by 0.20%, b by 0.58% and c by 0.20%, and the angles too.", "The r²SCAN+rVV10 gap changes by −43 meV when squeezed and by +43 meV when stretched, so dE/d ln V is 2.15 eV and dE/dP is −128.0 meV per GPa.", "The least direct gap changes by −41 meV when squeezed and by +40 meV when stretched, so its dE/d ln V is 2.02 eV and its dE/dP is −120.2 meV per GPa."]}, "run_times": {"this_property": ["r²SCAN+rVV10 relaxation in a fixed cell, 11 runs (24 atoms, 96 k-points): from 17 s (2 steps) to 56 s (7 steps) on 16 vCPUs (AMD EPYC), summing to 7.0 min.", "r²SCAN+rVV10 single point with band energies, 3 runs (24 atoms, 32 k-points): from 11 s (bands at 62 k-points) to 15 s (bands at 69 k-points) on 16 vCPUs (AMD EPYC), summing to 37 s.", "Together these used 2.0 vCPU-hours."]}}